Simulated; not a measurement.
{"formula": "Ru2Si", "space_group": "Pnma", "property": "electron–phonon coupling and superconductivity", "method": {"name": "Harmonic phonons and their coupling to the electrons by linear response in r²SCAN, without spin–orbit coupling, and then the isotropic Eliashberg equations, with an assumed μ* of 0.13, the conventional value (arXiv:cond-mat/9604124), which we take at the phonons' root mean square energy", "program": "dft", "known_error": "In our tests on 39 superconductors it gave 0.3 to 5.5 times the measured transition temperature, and typically 1.3 times, on 20 its λ was typically 1.5 times the value inferred from experiment, and a few metals that hardly superconduct, or don't, got transitions of up to 12 K."}, "notes": ["The mesh of phonons stands for a supercell 12 Å wide. The electrons' smearing of 0.4 eV, with which the phonons were calculated, can hide a weak charge-density wave. For the sums over the Fermi surface, the phonons and their coupling were interpolated onto a much denser mesh.", "Our own script gets the gap at 0 K, which is Δ and not 2Δ, from the isotropic transition by Mitrović's fit, the coherence length from that gap, and the penetration depth from λ and the plasma energy, as means over directions for a crystal without defects."], "caution": "Some of these results are doubtful; see the notes after them.", "structure": {"cell": {"a": 5.262, "b": 4.004, "c": 7.395}, "sites": [["Ru", "4c", 0.0142, 0.25, 0.2124], ["Ru", "4c", 0.1671, 0.25, 0.5651], ["Si", "4c", 0.2001, 0.25, 0.9022]], "relaxed_in": "r²SCAN", "starting_structure": "a calculated one from the Materials Project"}, "values": {"electron_phonon_coupling_lambda": 0.45, "lambda_by_the_element_that_moves": {"Ru": 0.36, "Si": 0.09}, "three_lowest_branches_share_of_lambda_percent": 19, "most_strongly_coupled_share_of_the_zone_that_gives_half_of_lambda_percent": 43, "superconducting_temperature_K": 0.83, "superconducting_temperature_at_other_mu_star_K": {"0.10": 1.6, "0.16": 0.36}, "superconducting_temperature_anisotropic_K": 0.86, "superconducting_temperature_by_mcmillans_formula_K": 0.95, "superconducting_temperature_by_allen_and_dynes_formula_K": 0.97, "superconducting_gap_meV": 0.13, "london_penetration_depth_nm": 65, "coherence_length_nm": 350, "sommerfeld_coefficient_with_phonon_enhancement_mJ_per_K2_per_mol_of_formula_units": 7.2, "states_of_both_spins_at_fermi_level_per_eV_per_atom": 0.7, "plasma_energy_eV": 3.6, "root_mean_square_fermi_speed_1e6_m_per_s": 0.31, "coupling_weighted_logarithmic_mean_phonon_energy_meV": 19, "coupling_weighted_root_mean_square_phonon_energy_meV": 23, "lambda_times_mean_square_phonon_energy_meV2": 250, "phonon_energy_below_which_half_of_lambda_lies_meV": 19, "highest_phonon_energy_meV": 48}, "ground_state": {"method": "r²SCAN", "program": "dft", "energy_above_hull_meV_per_atom": 39, "magnetic_order": "none"}, "notes_on_the_results": {"notes": ["The anisotropic transition temperature is from equations that let the gap vary over the Fermi surface, and follow the density of states away from the Fermi level. At a quarter of that temperature, the middle 90% of the states at the Fermi level have gaps of 0.112 to 0.145 meV, a spread of 26% of their mean. With a transition under 1 K, that spread is unsure, and isn't among the values.", "With an eighth of the points on the mesh for the Fermi surface, λ comes out within 1%, and the transition within 0.1 K. The full mesh's density of states is within 3% of the converged one. The phonons' own mesh wasn't refined. At q = (0, 0, 0.5), q = (0, 0.5, 0), q = (0, 0.5, 0.5), q = (0.5, 0, 0.5), q = (0.5, 0.5, 0) and q = (0.5, 0.5, 0.5) in the reciprocal axes of the cell that is given, where a distortion would double the primitive cell, the phonons are merely interpolated, so an instability there could be missed."]}, "run_times": {"this_property": ["r²SCAN single point, 2 runs (12 atoms): 10 s (72 k-points) and 34 s (560 k-points) on 4 vCPUs (AMD EPYC).", "r²SCAN relaxation (12 atoms, 315 k-points, 3 steps): 9 s on 16 vCPUs (AMD EPYC).", "r²SCAN DFPT electron–phonon coupling with its ground state, Boltzmann resistivity and Eliashberg equations (12 atoms, 324 k-points, 12-point q-mesh, 6,144-point fine k- and q-mesh): 3.5 h on 60 vCPUs (Intel Xeon).", "Together these used 207 vCPU-hours."]}}